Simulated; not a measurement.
{"step": "HCOOH* → COOH* + H*", "covered_by": "chd*, 2 in the cell, or 1.3 a nm²", "abbreviations": {"chd": "1,3-cyclohexadiene, C6H8"}, "face": "Ru(0001)", "about": "Part of a network of reactions for the thermal atomic layer deposition of Ru on itself. The slab was cut from the crystal at rev-vdW-DF2's lattice (a = 2.711, c = 4.276 Å), and is 6.4 Å thick, with its lowest 50% of atoms held. In rev-vdW-DF2's tests of this slab with Cl, CO and an adatom, a finer k-mesh than the energies' moved an energy of adsorption by up to 0.01 eV (0.5%), a wider cell (where the site was the same) by 0.01 eV (0.6%), and more held layers by 0.07 eV (3.3%), where the percentages are of those energies' mean size.", "method": "Plane-wave PAW DFT in our DFT code. rev-vdW-DF2 made the structures and vibrations, from starts that learned potentials proposed, and r²SCAN+rVV10, optB88-vdW and RPBE are single points on those structures. optB88-vdW is close kin to rev-vdW-DF2, so their agreement shows little. RPBE has no dispersion, so it binds large fragments too weakly, to the slab and to each other. A star marks what is adsorbed. Energies are electronic, with no zero-point energy unless they say so. PET-MAD ran with D3 dispersion. The slab is Ru100, with its lowest 50 atoms held, in a cell of 1.59 nm² by 22.5 Å, with a dipole correction. Its k-mesh is 2×2 shifted for structures and 3×3 shifted for energies, which are extrapolated from a Gaussian smearing of 0.2 eV. Each energy had a search for lower electronic states. rev-vdW-DF2's also tested for a magnet, and the other methods have spin only where it found one. In a bond or a structure the slab's atoms are marked (s) and the layer's (l), and z is from the slab's highest atom under the layer alone. Atoms count as bonded within 1.22 times the sum of their covalent radii plus 0.1 Å, and hollows of different stacking aren't told apart. Wavenumbers are with the slab held still, so by the reduced mass the stretch of a bond to one of its atoms is too low, by up to about half where that atom is much the lighter. The layer is held still too, so the stretch of a heavy atom's bond to one of its light atoms can be several times too low. The layer's copies are spectators, and whatever the equation names is added to them. Every structure has that same count, which stay whole on the slab but are arranged anew, and its energy is taken against the layer alone, as its own search arranged it, which needn't be the lowest way. What is added can squeeze the spectators into the rest of a small cell, which can cost more than on a wide face at this coverage. Only a metal atom that is added, bare or in a complex, may bond to spectators, and not if one of its ligands is their like. Any other bond to one counts as another species, and so as another step. Whether such a layer would form, or last at a process's temperature, isn't tested here. Each reactant and product is at its lowest found, in a cell of its own with the whole layer.", "the_layer_alone_in_rev-vdW-DF2": {"copies_by_their_bonds": {"C to 1 Ru (×3); C to 2 Ru; H to 1 Ru": 2}}, "search": "The learned potential PET-MAD began 18 scans and 40 guesses with the bonds half made, tried tops in 64 further arrangements of the spectators, and refined the lowest. DFT tried 3 of its lowest paths, and a lower one may exist. Moves between sites, of the spectators too, are taken to be faster than the step.", "known_errors": ["Against 15 barriers of small molecules on Ru, Rh, Ir and NiAl, derived from measurements (three are those of functionals that match molecular beams, one of them RPBE), the mean absolute error was 0.41 eV (46% of the mean size) in rev-vdW-DF2, 0.50 (55%) in r²SCAN+rVV10, 0.35 (39%) in optB88-vdW and 0.16 (18%) in RPBE. On average rev-vdW-DF2 put the 7 from the gas 0.56 eV (77%) too low, the 5 splittings on the surface 0.29 eV (31%) too low and the 3 recombinations 0.28 eV (22%) too high. In rev-vdW-DF2, 29 differences between them of over 0.2 eV (0.87 on average) were 58% off, and 86% had the right sign. So rev-vdW-DF2 missed our pass mark (0.2 eV and 25%, with differences under 50% off and 85% right in sign). RPBE met it. Trends between faces are barely tested. No measured case had a halogen, a precursor or a large ligand, or was on Mo or a silicide.", "That check is of clean faces. Among spectators only two values were checked, water's binding among O on Ru and CO's barrier to burning among O on Rh (with 0.44 of a layer, against the measured 0.5), and the mean absolute error was 0.18 eV (20% of the mean size) in rev-vdW-DF2, 0.33 (37%) in r²SCAN+rVV10, 0.18 (21%) in optB88-vdW and 0.27 (30%) in RPBE. These are too few for a pass.", "A lower arrangement may exist. A fragment that is no step's reactant has seldom had such a start.", "Of 161 random states and tops on covered faces, a search twice as long from another seed found one lower by over 0.1 eV for 29 (18%), by 1.12 eV at most, and only a higher one for 25. It found one for 1 of the 2 that had none.", "In 14 random cases with no spin in the narrower cells, VASP's r²SCAN+rVV10 gave the saddles' heights over their two ends within 0.008 eV of this program's on average (1.0% of their mean size), and 0.04 eV at worst."], "outcome": "The top is a saddle that was converged on DFT's forces, with a negative curvature along its mode. DFT relaxations from its two sides gave the structures before and after it. Those could stop at 0.05 eV/Å, so either may be a shelf and no true minimum.", "top_above_the_reactants_eV": {"covered": {"rev-vdW-DF2": 0.16, "r²SCAN+rVV10": 0.02, "optB88-vdW": 0.28, "RPBE": 0.43, "range": "0.41 eV, 184% of their mean size (0.26 eV without RPBE)"}, "clean": {"rev-vdW-DF2": 0.22, "r²SCAN+rVV10": 0.06, "optB88-vdW": 0.34, "RPBE": 0.55}}, "top_above_the_free_molecule_eV": {"covered": {"rev-vdW-DF2": -0.61, "r²SCAN+rVV10": -0.93, "optB88-vdW": -0.55, "RPBE": 0.42, "range": "1.35 eV, 215% of their mean size (0.38 eV without RPBE)", "signs": "differ, but only by RPBE's"}, "clean": {"rev-vdW-DF2": -0.62, "r²SCAN+rVV10": -0.96, "optB88-vdW": -0.52, "RPBE": 0.36}}, "top_above_the_products_eV": {"covered": {"rev-vdW-DF2": 0.98, "r²SCAN+rVV10": 0.93, "optB88-vdW": 0.99, "RPBE": 1.0, "range": "0.07 eV, 7% of their mean size (0.06 eV without RPBE)"}, "clean": {"rev-vdW-DF2": 0.96, "r²SCAN+rVV10": 0.91, "optB88-vdW": 0.98, "RPBE": 1.09}}, "reaction_energy_eV": {"covered": {"rev-vdW-DF2": -0.82, "r²SCAN+rVV10": -0.91, "optB88-vdW": -0.71, "RPBE": -0.57, "range": "0.34 eV, 45% of their mean size (0.20 eV without RPBE)", "signs": "agree"}, "clean": {"rev-vdW-DF2": -0.73, "r²SCAN+rVV10": -0.86, "optB88-vdW": -0.64, "RPBE": -0.55}}, "rise_of_the_top_from_the_clean_face_eV": {"rev-vdW-DF2": 0.01, "r²SCAN+rVV10": 0.03, "optB88-vdW": -0.03, "RPBE": 0.05, "range": "0.08 eV, of values near zero (0.06 eV without RPBE)", "signs": "too near zero to tell"}, "rates": {"about": "By transition-state theory, at kT/h over the highest in free energy of the top and the two sides, with no tunnelling, diffusion or count of equivalent paths. Where two fragments meet, a constant is per site, and is to be multiplied by both coverages. The adsorbate's atoms vibrate harmonically on a rigid slab, with imaginary modes and those under 50 cm⁻¹ raised to that, which understates the entropy of what is loosely bound. They leave out the layer's own vibrations and the entropy of its arrangements.", "°C": [200, 300, 400], "forward": {"rev-vdW-DF2_zero_point_change_to_the_top_eV": -0.13, "rev-vdW-DF2_prefactor_over_the_top_at_300_°C_per_s": "1.5e+12", "log10_rate_constant_per_s": {"rev-vdW-DF2": [11.8, 11.9, 12.0], "r²SCAN+rVV10": [13.0, 13.1, 13.0], "optB88-vdW": [10.5, 10.8, 11.1], "RPBE": [8.9, 9.5, 10.0], "range": [4.1, 3.6, 3.0], "range_without_RPBE": [2.5, 2.3, 1.9]}}, "backward": {"rev-vdW-DF2_zero_point_change_to_the_top_eV": -0.03, "rev-vdW-DF2_prefactor_over_the_top_at_300_°C_per_s": "5.8e+12", "log10_rate_constant_per_s": {"rev-vdW-DF2": [2.6, 4.4, 5.7], "r²SCAN+rVV10": [2.8, 4.8, 6.1], "optB88-vdW": [2.5, 4.3, 5.6], "RPBE": [2.4, 4.3, 5.6], "range": [0.4, 0.5, 0.5], "range_without_RPBE": [0.3, 0.5, 0.5]}}, "from_the_gas": {"about": "Of an ideal gas that is trapped at every collision, and then either leaves or takes this step, on 15 sites a nm². It assumes a free way to where the path begins, which may be a ready hole in the layer, so the real chance may be orders of magnitude lower.", "collisions_per_site_and_s_at_10_Pa": [12000.0, 11000.0, 10000.0], "log10_chance_per_collision_if_the_way_in_is_free": {"rev-vdW-DF2": [0.0, 0.0, 0.0], "r²SCAN+rVV10": [0.0, 0.0, 0.0], "optB88-vdW": [0.0, 0.0, -0.1], "RPBE": [-7.9, -7.2, -6.7], "range": [7.9, 7.2, 6.7], "range_without_RPBE": [0.0, 0.0, 0.1]}}}, "in_rev-vdW-DF2": {"apart": {"HCOOH*": "O to 1 Ru", "H*": "H to 3 Ru", "COOH*": "O to 1 Ru; C to 1 Ru"}, "along_the_path": {"before": {"eV_against_the_top_on_the_structures_mesh": -0.03, "parting_C2–H3_Å": 1.16, "bonded": "O to 1 Ru (×2); C to 2 Ru"}, "top": {"eV_against_the_top_on_the_structures_mesh": 0.0, "parting_C2–H3_Å": 1.38, "bonded": "O to 1 Ru (×2); C to 2 Ru; H to 1 Ru"}, "after": {"eV_against_the_top_on_the_structures_mesh": -0.7, "parting_C2–H3_Å": 2.92, "bonded": "O to 1 Ru (×2); C to 3 Ru; H to 3 Ru"}}, "at_the_top": {"bonds_to_the_slab_Å": {"O1–Ru(s)": [2.21], "C2–Ru(s)": [2.07, 2.32], "H3–Ru(s)": [1.74], "O4–Ru(s)": [2.33]}, "own_bonds_Å": {"O1–C2": 1.28, "C2–H3": 1.38, "C2–O4": 1.43, "O4–H5": 0.98}, "bader_charge_e": -0.61, "bader_charges_e": {"O1": -1.1, "C2": 0.97, "H3": -0.02, "O4": -1.02, "H5": 0.56}, "work_function_eV": {"the_layer_alone": 4.05, "with_it": 3.92}, "wavenumbers_cm-1": "412i 102 154 201 248 312 516 575 705 724 839 1149 1327 1688 3501", "to_the_nearest_spectators_Å": ["O1–H(l) 2.59", "O1–H(l) 3.23"], "structure_Å": "O1 0.00 0.00 2.05; C2 1.01 0.64 1.58; H3 2.24 0.03 1.74; O4 1.18 1.95 2.12; H5 0.35 2.15 2.62; Ru(s) -0.52 0.13 -0.10; Ru(s) 2.26 0.12 0.00; Ru(s) 0.87 2.56 -0.10; H(l) -1.80 -1.83 1.71; H(l) -3.11 0.87 2.06"}}, "notes": ["Some of the clean face's values are from a cell of another width."], "doubts": ["The barrier to getting through the layer from the gas has no estimate here, and may be what limits this step."], "run_times": ["a search for a fragment's layers with the learned potential PET-MAD (226 atoms): 4,389 s on 16 vCPUs (AMD EPYC).", "anneals by molecular dynamics, and relaxations with a learned potential, and not DFT (128 atoms): 90 s on one shared H100.", "relaxations with a learned potential, and not DFT (128 atoms): 2 s on one shared H100.", "rev-vdW-DF2 relaxation of a slab in our DFT code, 5 runs (128 atoms): 229 to 510 s each on 16 vCPUs (AMD EPYC).", "rev-vdW-DF2 single point on a slab in our DFT code, with a search for lower electronic states, 4 runs (128 to 133 atoms): 69 to 2,123 s each on 16 vCPUs (AMD EPYC, Intel Xeon).", "a search for a fragment's poses with the learned potential PET-MAD (105 atoms): 618 s on 16 vCPUs (AMD EPYC).", "a search for a step's saddles with the learned potential PET-MAD, 2 runs (105 to 133 atoms): 1,559 to 2,026 s each on 16 vCPUs (AMD EPYC, Intel Xeon).", "a search for a fragment's poses among spectators with the learned potential PET-MAD (133 atoms): 515 s on 16 vCPUs (Intel Xeon).", "rev-vdW-DF2 search for a saddle and its ends in our DFT code, with the learned potential PET-MAD choosing the steps (133 atoms): 1,424 s on 16 vCPUs (AMD EPYC).", "r²SCAN+rVV10 single point on a slab in our DFT code, with a search for lower electronic states, 2 runs (128 to 133 atoms): 467 to 775 s each on 16 vCPUs (Intel Xeon).", "optB88-vdW single point on a slab in our DFT code, with a search for lower electronic states, 2 runs (128 to 133 atoms): 107 to 156 s each on 16 vCPUs (AMD EPYC, Intel Xeon).", "RPBE single point on a slab in our DFT code, with a search for lower electronic states, 2 runs (128 to 133 atoms): 119 to 175 s each on 16 vCPUs (Intel Xeon).", "rev-vdW-DF2 force constants of an adsorbate by finite differences in our DFT code (133 atoms): 890 s on 16 vCPUs (AMD EPYC)."]}